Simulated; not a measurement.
{"material": "amorphous SiO₂/largely crystalline HfO₂ with an oxide layer of 75% V and 25% Lu", "family": "dipole layers between amorphous silica and largely crystalline hafnia", "design": {"dopant": "Lu", "codopant": "V", "share": 75}, "added_cations_1e14_per_cm2": {"Lu": 1.81, "V": 5.44}, "method": "Learned potentials made this structure. NEP89 quenched the two films, and PET-MAD relaxed them, and then, with every mass set to 25 u, melted the middle of the stack at 5000 K, held it at 3200 K for 4.5 ps, cooled it to 1400 K in 9 ps and then to 100 K, and relaxed it. r²SCAN at 500 eV (PAW, Γ point, dipole correction) then relaxed it for up to 12 steps, towards 0.12 eV/Å. Atoms tagged 0 stayed where the potentials put them, and those tagged 2 moved as one body. The undoped stacks' and crystalline oxides' values were calculated beforehand in the DFT code, with the same PAW files. A threshold shift is the vacuum step of a blank, which is the same stack with a layer of HfO₂, less this stack's.", "check_against_measurements": "This method missed its check: for six elements, differences between mean shifts were 0.32 V off, where 0.25 was allowed and predicting no change gives 0.44. That supports a large change's direction, and not its size. The other quantities are unchecked. No measured shift was compared for Lu. No measured shift was compared for V.", "limits": "There is no silicon channel, gate metal or fixed charge, and the layer was put at the interface by hand. The potentials have no explicit long-range electrostatics. PET-MAD's energies favour large dipoles more than r²SCAN's do, so it probably exaggerates differences between layers. The slab's free faces can set its gap. The melt's height is fixed by an assumed volume for each oxide, which the added thickness mostly repeats.", "note": "This is one small glass. Its step scatters from glass to glass by 0.6 to 1.2 V, depending on the layer, so only the mean of many is a prediction. A state's shares are as the DFT code divides it among the atoms, and another division would give other shares.", "zero_of_the_shifts": "The blank only adds HfO₂ to HfO₂, which should shift nothing, yet its vacuum step lies 0.26 ± 0.05 V from that of the stack with no layer, for an unknown cause. So the zero of these shifts is unsure by about that much, and those from the blank were mostly more negative than the measured ones. This layer's mean shift is negative from the blank and positive from the stack with no layer, so the calculation doesn't show which way it moves a threshold.", "threshold_shift_of_all_cells_V": {"mean": -0.112, "standard_error": 0.066, "cells": 127, "mean_from_the_stack_with_no_layer": 0.15}, "r2SCAN": {"vacuum_step_hafnia_less_silica_eV": -1.498, "slab_gap_eV": 1.75, "highest_filled_state_shares": {"Si": 0.0, "O": 0.91, "Hf": 0.03, "Lu": 0.04, "V": 0.02}, "lowest_empty_state_shares": {"Si": 0.0, "O": 0.25, "Hf": 0.03, "Lu": 0.0, "V": 0.72}, "threshold_shift_V": -0.128, "largest_force_left_eV_per_angstrom": 0.106, "dopants": {"Lu": {"effective_coordination_number": 5.84, "oxygen_bond_angstrom": 2.251, "share_of_its_oxygens_on_Si": 0.25, "share_of_its_oxygens_on_Hf": 0.5}, "V": {"effective_coordination_number": 3.93, "oxygen_bond_angstrom": 1.73, "share_of_its_oxygens_on_Si": 0.12, "share_of_its_oxygens_on_Hf": 0.68}}, "Si_O_Si_bridges": 45, "oxygens_on_one_Si": 6, "O_O_bonds": 0}, "structure_from_the_learned_potentials": {"cell_angstrom": [10.5, 10.5, 30.0], "elements": "Si Si O O Si O O Si O Si Si Si O O O O Si Si O O O O Si O O O O O Si O Si O O O O O Si O Si O Si O O O O O O O O O Si O Si Si Si Si O Si O O O O O Si Si O O O O O O Si O O O O O O Hf O O O O O Hf O O Hf O Hf O O Hf O O O Hf Hf O Hf Hf O O Hf O O O O Hf Hf O Hf Hf Hf O O O O Hf O O O O O O O Hf O Hf Hf O O Hf O O O O Hf Hf Hf O Hf O O O O Lu O O V Lu V O V O O V O O O O O O O V O O V O O", "tags": "10011110111001011101001010100101101010011100011111101000111000010011101011221221211222222111112112122221121222212121111222111111212221212121112211111111111111111111111111", "positions_angstrom": [[7.326, 4.147, 12.143], [10.06, 7.42, 6.334], [2.42, 7.739, 7.472], [3.618, 8.111, 9.806], [0.259, 0.074, 13.835], [0.666, 3.313, 9.576], [6.272, 5.799, 9.981], [6.4, 3.985, 6.88], [5.364, 10.079, 10.519], [0.925, 2.367, 10.88], [9.304, 2.312, 13.027], [7.18, 6.887, 6.027], [9.618, 8.591, 7.385], [4.657, 1.512, 12.356], [2.889, 2.609, 8.396], [0.674, 9.332, 9.847], [1.028, 4.256, 12.878], [7.583, 4.89, 9.548], [6.654, 5.325, 5.937], [0.319, 5.338, 11.924], [2.307, 5.9, 5.676], [6.117, 7.909, 5.297], [5.065, 5.24, 10.952], [0.992, 3.598, 6.87], [4.2, 4.23, 10.029], [8.722, 7.001, 5.468], [9.677, 7.642, 11.376], [6.251, 1.048, 8.444], [8.091, 9.01, 7.75], [8.243, 5.501, 12.352], [3.432, 8.661, 8.322], [1.789, 1.029, 10.571], [10.482, 9.54, 15.054], [0.709, 1.144, 8.318], [7.575, 3.664, 10.609], [4.889, 4.062, 7.45], [9.44, 6.05, 11.378], [2.571, 5.163, 8.151], [4.986, 8.916, 5.922], [1.738, 7.616, 11.518], [1.514, 0.089, 9.251], [0.385, 9.706, 12.468], [0.806, 8.001, 5.43], [0.138, 6.085, 7.094], [6.625, 2.439, 6.299], [4.742, 1.203, 17.49], [7.146, 0.982, 11.084], [10.314, 3.461, 13.695], [9.966, 2.143, 11.544], [8.975, 5.688, 9.846], [3.332, 7.742, 11.346], [2.778, 10.134, 8.315], [0.478, 8.61, 11.312], [1.266, 2.675, 8.205], [3.678, 4.028, 8.516], [6.469, 0.862, 6.819], [4.097, 6.346, 11.593], [5.762, 0.482, 11.885], [7.828, 2.962, 13.108], [7.447, 4.266, 8.079], [7.717, 10.283, 6.763], [4.834, 8.659, 7.528], [3.55, 8.438, 5.235], [6.686, 0.151, 9.733], [1.484, 5.181, 6.925], [7.299, 7.582, 7.513], [1.853, 3.199, 11.936], [7.776, 9.54, 9.248], [9.345, 0.908, 13.764], [5.354, 0.035, 5.894], [3.758, 8.804, 12.49], [2.321, 7.546, 5.857], [2.02, 8.579, 16.511], [6.026, 9.484, 17.402], [3.64, 4.391, 24.714], [6.085, 7.886, 24.761], [10.3, 8.099, 20.641], [6.405, 6.134, 22.949], [7.522, 0.886, 23.229], [10.371, 5.393, 15.755], [3.684, 6.131, 22.753], [0.82, 4.225, 17.783], [7.773, 7.893, 21.165], [8.939, 9.633, 22.752], [7.522, 4.385, 23.235], [8.893, 7.886, 24.71], [3.639, 0.887, 24.704], [2.273, 7.883, 23.231], [6.08, 0.881, 24.754], [0.879, 3.725, 15.725], [2.49, 0.895, 21.121], [4.961, 3.951, 17.822], [9.024, 9.596, 20.662], [0.216, 3.515, 20.429], [8.886, 0.888, 24.706], [7.727, 0.833, 21.108], [9.807, 5.772, 17.586], [10.187, 6.134, 24.338], [2.772, 10.132, 18.876], [2.274, 4.385, 23.235], [4.938, 9.632, 24.333], [6.404, 2.636, 22.947], [1.159, 9.634, 22.951], [6.662, 4.674, 19.091], [9.985, 7.745, 17.245], [6.084, 4.381, 24.765], [7.931, 9.559, 19.001], [8.932, 2.639, 22.753], [4.936, 6.132, 24.341], [2.27, 0.886, 23.234], [3.683, 2.642, 22.755], [9.171, 6.492, 20.713], [7.525, 7.883, 23.235], [3.832, 2.64, 20.633], [1.154, 6.133, 22.944], [3.042, 5.505, 18.893], [9.754, 2.029, 18.689], [3.01, 7.863, 21.017], [8.807, 2.46, 20.547], [8.891, 4.391, 24.711], [3.686, 9.631, 22.749], [1.153, 2.634, 22.944], [3.537, 5.734, 16.135], [2.494, 4.474, 21.091], [1.458, 1.122, 13.987], [0.289, 5.839, 19.487], [1.247, 0.951, 19.288], [10.308, 0.691, 20.653], [10.186, 9.633, 24.34], [3.917, 6.062, 20.644], [0.835, 7.882, 24.761], [0.829, 0.886, 24.762], [4.935, 2.634, 24.34], [6.125, 6.071, 17.51], [0.834, 4.382, 24.761], [2.375, 2.682, 19.167], [3.642, 7.885, 24.703], [3.761, 9.732, 20.571], [10.184, 2.634, 24.338], [6.467, 7.908, 18.623], [2.639, 2.689, 16.233], [6.423, 0.505, 18.781], [6.409, 9.632, 22.941], [8.932, 6.136, 22.753], [7.573, 1.298, 17.079], [5.749, 4.505, 12.249], [3.334, 2.123, 13.847], [4.968, 1.118, 20.202], [9.82, 2.491, 16.099], [4.328, 2.708, 16.738], [3.953, 9.579, 16.887], [0.456, 9.048, 16.665], [7.227, 2.575, 19.214], [4.655, 9.384, 13.906], [5.11, 4.147, 20.511], [5.521, 9.232, 19.882], [1.327, 4.367, 19.529], [4.885, 8.279, 15.059], [3.873, 0.112, 14.818], [5.003, 2.769, 15.239], [2.063, 4.367, 14.102], [8.174, 6.437, 18.922], [8.045, 4.456, 20.87], [4.297, 7.667, 17.956], [8.703, 2.475, 17.382], [6.137, 9.987, 13.15], [0.416, 10.375, 17.749], [4.253, 5.965, 17.523], [5.723, 6.453, 19.967], [8.325, 4.255, 17.618]]}, "structure_after_r2SCAN": {"cell_angstrom": [10.5, 10.5, 30.0], "elements": "Si Si O O Si O O Si O Si Si Si O O O O Si Si O O O O Si O O O O O Si O Si O O O O O Si O Si O Si O O O O O O O O O Si O Si Si Si Si O Si O O O O O Si Si O O O O O O Si O O O O O O Hf O O O O O Hf O O Hf O Hf O O Hf O O O Hf Hf O Hf Hf O O Hf O O O O Hf Hf O Hf Hf Hf O O O O Hf O O O O O O O Hf O Hf Hf O O Hf O O O O Hf Hf Hf O Hf O O O O Lu O O V Lu V O V O O V O O O O O O O V O O V O O", "tags": "10011110111001011101001010100101101010011100011111101000111000010011101011221221211222222111112112122221121222212121111222111111212221212121112211111111111111111111111111", "positions_angstrom": [[7.351, 4.138, 12.141], [10.06, 7.42, 6.334], [2.42, 7.739, 7.472], [3.633, 8.119, 9.81], [0.296, 0.083, 13.888], [0.677, 3.316, 9.579], [6.286, 5.788, 9.973], [6.4, 3.985, 6.88], [5.366, 10.082, 10.523], [0.945, 2.378, 10.886], [9.324, 2.299, 13.034], [7.18, 6.887, 6.027], [9.618, 8.591, 7.385], [4.65, 1.505, 12.373], [2.889, 2.609, 8.396], [0.685, 9.354, 9.895], [1.036, 4.251, 12.905], [7.606, 4.894, 9.548], [6.654, 5.325, 5.937], [0.32, 5.333, 11.955], [2.307, 5.9, 5.676], [6.117, 7.909, 5.297], [5.085, 5.229, 10.943], [0.992, 3.598, 6.87], [4.202, 4.227, 10.026], [8.722, 7.001, 5.468], [9.704, 7.653, 11.425], [6.251, 1.048, 8.444], [8.091, 9.01, 7.75], [8.251, 5.5, 12.358], [3.432, 8.661, 8.322], [1.814, 1.05, 10.562], [10.547, 9.58, 15.145], [0.709, 1.144, 8.318], [7.621, 3.668, 10.606], [4.889, 4.062, 7.45], [9.453, 6.059, 11.399], [2.571, 5.163, 8.151], [4.986, 8.916, 5.922], [1.769, 7.613, 11.529], [1.521, 0.097, 9.26], [0.467, 9.689, 12.542], [0.806, 8.001, 5.43], [0.138, 6.085, 7.094], [6.625, 2.439, 6.299], [4.802, 1.209, 17.535], [7.139, 0.999, 11.082], [10.327, 3.442, 13.716], [9.992, 2.133, 11.554], [8.989, 5.708, 9.858], [3.361, 7.737, 11.352], [2.778, 10.134, 8.315], [0.511, 8.615, 11.357], [1.266, 2.675, 8.205], [3.678, 4.028, 8.516], [6.469, 0.862, 6.819], [4.13, 6.344, 11.586], [5.76, 0.488, 11.882], [7.848, 2.948, 13.102], [7.447, 4.266, 8.079], [7.717, 10.283, 6.763], [4.834, 8.659, 7.528], [3.55, 8.438, 5.235], [6.687, 0.154, 9.735], [1.484, 5.181, 6.925], [7.299, 7.582, 7.513], [1.86, 3.207, 11.95], [7.777, 9.543, 9.248], [9.373, 0.89, 13.767], [5.354, 0.035, 5.894], [3.8, 8.784, 12.514], [2.321, 7.546, 5.857], [2.113, 8.588, 16.562], [6.105, 9.469, 17.501], [3.754, 4.383, 24.782], [6.2, 7.878, 24.83], [10.403, 8.077, 20.712], [6.52, 6.126, 23.018], [7.636, 0.878, 23.298], [10.393, 5.341, 15.801], [3.799, 6.122, 22.822], [0.9, 4.199, 17.819], [7.872, 7.883, 21.221], [9.053, 9.625, 22.821], [7.637, 4.377, 23.304], [9.007, 7.878, 24.779], [3.753, 0.878, 24.773], [2.388, 7.875, 23.3], [6.195, 0.873, 24.823], [0.912, 3.691, 15.755], [2.585, 0.886, 21.181], [5.053, 3.947, 17.87], [9.141, 9.584, 20.733], [0.332, 3.48, 20.478], [9.001, 0.88, 24.774], [7.836, 0.818, 21.175], [9.883, 5.741, 17.639], [10.301, 6.125, 24.407], [2.887, 10.127, 18.932], [2.388, 4.377, 23.304], [5.053, 9.623, 24.402], [6.518, 2.628, 23.016], [1.273, 9.626, 23.02], [6.741, 4.664, 19.155], [10.096, 7.709, 17.293], [6.199, 4.373, 24.834], [8.033, 9.55, 19.076], [9.047, 2.631, 22.822], [5.05, 6.124, 24.41], [2.385, 0.878, 23.302], [3.798, 2.634, 22.823], [9.268, 6.475, 20.78], [7.64, 7.875, 23.303], [3.918, 2.627, 20.701], [1.269, 6.125, 23.013], [3.128, 5.494, 18.942], [9.834, 2.01, 18.743], [3.102, 7.852, 21.086], [8.913, 2.446, 20.609], [9.005, 4.383, 24.78], [3.801, 9.623, 22.817], [1.268, 2.626, 23.012], [3.665, 5.757, 16.185], [2.58, 4.461, 21.148], [1.472, 1.159, 14.052], [0.372, 5.809, 19.544], [1.352, 0.941, 19.352], [10.418, 0.678, 20.721], [10.3, 9.625, 24.409], [3.993, 6.049, 20.699], [0.95, 7.873, 24.83], [0.944, 0.878, 24.831], [5.05, 2.626, 24.408], [6.225, 6.083, 17.581], [0.948, 4.374, 24.83], [2.484, 2.665, 19.208], [3.757, 7.876, 24.772], [3.855, 9.717, 20.633], [10.299, 2.626, 24.406], [6.575, 7.905, 18.731], [2.709, 2.7, 16.275], [6.514, 0.489, 18.865], [6.524, 9.624, 23.01], [9.047, 6.128, 22.821], [7.608, 1.294, 17.156], [5.769, 4.479, 12.227], [3.378, 2.128, 13.911], [5.052, 1.113, 20.261], [9.851, 2.456, 16.151], [4.394, 2.715, 16.793], [4.044, 9.581, 16.942], [0.542, 9.034, 16.73], [7.329, 2.567, 19.295], [4.689, 9.38, 13.932], [5.19, 4.133, 20.574], [5.626, 9.221, 19.988], [1.424, 4.351, 19.562], [4.982, 8.301, 15.097], [3.905, 0.107, 14.855], [5.07, 2.768, 15.289], [2.069, 4.36, 14.132], [8.276, 6.424, 18.986], [8.157, 4.451, 20.934], [4.359, 7.671, 18.041], [8.755, 2.459, 17.452], [6.146, 9.999, 13.154], [0.503, 10.33, 17.851], [4.359, 5.978, 17.591], [5.8, 6.432, 20.031], [8.379, 4.235, 17.671]]}, "run_times": ["melt and quench of 2 cells with the learned potential PET-MAD, 64 runs (170 atoms): 2,165 to 5,495 s each on 4 vCPUs (AMD EPYC, Intel Xeon).", "r²SCAN relaxation, 128 runs (170 atoms): 115 to 897 s each on 16 vCPUs (AMD EPYC, Intel Xeon).", "HSE06 single point, 4 runs (170 atoms): 672 to 1,406 s each on 16 vCPUs (AMD EPYC, Intel Xeon)."]}